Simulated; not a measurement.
{"property": "adsorption energy", "adsorbate": "ClF3", "adsorbate_name": "chlorine trifluoride", "adsorbate_formula": "ClF3", "surface": "α-quartz SiO₂(0001) with 9.7 geminal silanols per nm²", "series": ["Adsorption of fluorinating gases on α-quartz SiO₂(0001) with 9.7 geminal silanols per nm², changing the gas", "Adsorption of the compounds MF3 on α-quartz SiO₂(0001) with 9.7 geminal silanols per nm², changing the central atom M", "Adsorption of ClF3 on hydroxylated SiO₂, changing its form and face"], "definition": "The energy of the slab with one adsorbate, less those of the relaxed clean slab and the free adsorbate, so that a negative one means binding. It has no zero-point, thermal or spin–orbit term.", "method": "Plane-wave PAW DFT, with a dipole correction and Gaussian smearing of 0.01 eV, extrapolated to none. r²SCAN+rVV10 relaxed the slabs at a cutoff of 570 eV with the Γ point. rev-vdW-DF2, RPBE-D3, HSE06-D3 and ωB97M-V are self-consistent single points on those structures, at 510 eV (570 for ωB97M-V). D3 is the dftd3 library's, with zero damping for RPBE and Becke–Johnson damping for HSE06. The free adsorbate is in a box, at Γ. The DFT code's cutoffs are the middle of a smooth edge, and its single points have its search for lower electronic states. The slab's runs have no spin, and that with the adsorbate was tested for a magnetic state.", "slab": "The slab was cut from the bulk crystal, with five planes of Si. Its lowest layers are held at the bulk's places, and their cut bonds are capped with OH. Its top was annealed with the learned potential PET-MAD-S 1.6, and r²SCAN+rVV10 then chose among several forms. Its cell has 35 Si, 84 O and 28 H, and one adsorbate on one side, which is 0.70 per nm².", "search": "The learned potential PET-MAD with D3 and another learned potential proposed poses from 208 starts and 48 further moves. DFT took a few steps in 10 trials, and went on to relax 4. The search was for the whole molecule, and didn't look for its reactions, whose products may lie much lower. Starts were put in contact, so a barrier may lie between the gas and a structure here.", "known_errors": "Against 14 measured energies of small molecules on hydroxylated silica, r²SCAN+rVV10 failed our check. It missed them by 0.51 eV on average (95% of their mean), mostly binding too strongly, and changes between like cases by 0.30 eV (326%). The other methods' errors in the energies were 83% in rev-vdW-DF2, 78% in RPBE-D3, 101% in HSE06-D3 and 93% in ωB97M-V. All but one of those cases set a powder against the best site of a small patch of glass, which has deep hollows and strained Si. They leave out additions across a Si–O bond, by a rule made after the first results. On quartz, the one crystal, r²SCAN+rVV10's error was 5%. None of those adsorbates had Cl or F. In 76 adsorptions of molecules on silicon and, less often, its oxide and nitride, mostly weak ones, the mean differences from our values corrected to CCSD(T) were 8% (0.05 eV) for r²SCAN+rVV10, 10% for rev-vdW-DF2, 12% for ωB97M-V, 15% for RPBE-D3 and 17% for HSE06-D3. In 70 random cases, two searches that were at least as thorough as this one differed by over 0.05 eV in five (by up to 1.2 eV, or about 50%), and in a sixth only one of them found a minimum with the molecule whole. So a lower structure is missed in a few per cent or more. In 25 cases, 1.3 to 2 times the area moved the energy by 0.02 eV on average (1%), and 0.19 at most. In 27 cases on nine crystalline faces, a slab half as thick again moved it by 0.01 eV on average (1%) and 0.08 at most, but on rutile TiO₂(110) the thickness moved it by up to 0.3 eV (12%).", "adsorption_energy_eV": {"r²SCAN+rVV10": -0.5, "rev-vdW-DF2": -0.5, "RPBE-D3": -0.34, "HSE06-D3": -0.36, "ωB97M-V": -0.29}, "agreement": "The 5 functionals agree on the sign. They span 0.21 eV, or 42% of r²SCAN+rVV10's value.", "log10_of_the_desorption_rate_per_s": {"about": "Only an estimate, which takes the binding energy for the barrier. Its prefactor of 1e16 per second is assumed, and could be off by two or three powers of ten. Each 0.1 eV of error in the energy is about another, and r²SCAN+rVV10 mostly binds too strongly, so the true rate is probably higher, and may lie outside the range. A reaction may come first.", "150 °C": {"r²SCAN+rVV10": 10, "range_over_the_functionals": [10, 13]}, "300 °C": {"r²SCAN+rVV10": 12, "range_over_the_functionals": [12, 13]}}, "in_r²SCAN+rVV10": {"geometry": {"about": "A bond here is a distance within 0.4 Å of the sum of two covalent radii, or 0.3 Å with H, and a partial one within about 0.7 Å.", "binding": "Its Cl is near enough to the surface's O for a long or partial bond. It accepts 1 hydrogen bond.", "bonds_to_the_surface": {"adsorbate Cl (which had bonds to 3 F) to surface O (which had bonds to 1 H and 1 Si)": {"ang": [2.35], "bond_index_ICOBI": [0.15]}}, "hydrogen_bonds_ang": [{"surface O–H···F": 1.68}], "height_of_its_lowest_F_over_the_outermost_O_ang": 2.2, "its_most_changed_bonds_free_and_adsorbed_ang": {"Cl–F": [[1.713, 1.815], [1.614, 1.629], [1.713, 1.717]]}, "angles_free_and_adsorbed_deg": {"at its bonded Cl": [[87.7, 87.7, 175.5], [87.9, 90.1, 178.0]]}, "largest_move_in_the_slab_but_for_H_ang": {"O": 0.3}, "shortest_distance_to_its_periodic_images_ang": 9.35}, "parts_of_the_energy_eV": {"straining_the_slab": 0.26, "straining_the_adsorbate": 0.09, "joining_the_two_in_those_shapes": -0.85}, "rVV10's_term_within_the_whole_eV": -0.15, "bader_charges_e": {"net_on_the_adsorbate's_atoms": -0.11, "at_its_closest_bonds_before_and_after": {"adsorbate Cl (which had bonds to 3 F)": [1.31, 1.28], "surface O (which had bonds to 1 H and 1 Si)": [-1.5, -1.43]}}, "dipole_of_the_free_adsorbate_debye": 0.57, "shift_of_the_vacuum_level_on_adsorption_eV": 0.19, "vibrations": {"about": "Harmonic and unscaled. The slab is fixed. Modes against the surface are rough, and those under 100 cm⁻¹ aren't listed.", "free_per_cm": [741, 699, 522, 418, 326, 309], "adsorbed_per_cm": [704, 630, 470, 364, 357, 307, 139, 124], "change_of_zero_point_energy_on_adsorption_eV": 0.02}, "other_relaxed_structures": [{"binding": "No atom of it is within bonding distance of the surface, and it has no ordinary hydrogen bond.", "energy_from_the_same_zero_eV": -0.44}], "structure": {"about": "In Å, from the slab's nearest atom, with z along the outward normal.", "cell_ang": [[12.878, 0.0, 0.0], [-6.439, 11.153, 0.0], [0.0, 0.0, 30.0]], "adsorbate": ["Cl -2.76 -0.39 1.33", "F -0.95 -0.45 1.31", "F -2.69 -0.44 2.95", "F -4.48 -0.35 1.40"], "nearest_atoms_of_the_slab": ["H 0.00 0.00 0.00", "O -2.84 -0.37 -1.02", "H -3.18 -1.30 -1.08", "O 0.61 0.34 -0.68", "H -5.18 1.67 -0.70", "O -4.24 1.90 -0.79", "O -3.36 -2.95 -0.84", "Si -3.38 0.95 -1.80", "H -4.31 -3.18 -0.83", "H 0.82 2.01 -0.83", "Si 1.36 -0.65 -1.74"]}}, "orbital_levels_from_the_vacuum_eV": {"about": "A thin slab's edges differ from a thick crystal's, and may be those of either face. An empty level within 1.2 eV of the vacuum is left out.", "r²SCAN+rVV10": {"clean_slab_over_the_whole_zone": {"highest_filled": -8.37, "lowest_empty": -1.91}, "free_adsorbate": {"highest_filled": -8.42, "lowest_empty": -4.98}, "with_the_adsorbate_on_the_mesh": {"highest_filled": -8.51, "lowest_empty": -4.45, "shares_of_those_on_the_adsorbate": [0.92, 0.89]}}, "HSE06": {"clean_slab_over_the_whole_zone": {"highest_filled": -9.29, "lowest_empty": -1.64}, "free_adsorbate": {"highest_filled": -9.54, "lowest_empty": -4.42}, "with_the_adsorbate_on_the_mesh": {"highest_filled": -9.45, "lowest_empty": -3.95, "shares_of_those_on_the_adsorbate": [0.0, 0.9]}}}, "runs_below": "They are those on the slab with its adsorbate, and any that ran out of memory. The references' had like inputs, and are left out with their warnings. The first steps were stopped after six on purpose, which the DFT code can call a failure.", "run_times": ["relaxations with a learned potential, and not DFT (151 atoms): 13 s on one shared H100.", "search for poses with the learned potential PET-MAD-S 1.6.0 and D3 (151 atoms): 1,364 s on 16 vCPUs (AMD EPYC).", "r²SCAN+rVV10 first steps from several poses in the DFT code, 3 runs (151 atoms): 213 to 419 s each on 8 vCPUs (AMD EPYC).", "r²SCAN+rVV10 relaxation, 4 runs (151 atoms): 62 to 298 s each on 8 vCPUs (AMD EPYC).", "r²SCAN+rVV10 forces at displaced structures, for vibrations, in the DFT code (151 atoms): 745 s on 8 vCPUs (AMD EPYC).", "r²SCAN+rVV10 single point, 3 runs (151 atoms): 143 to 276 s each on 8 vCPUs (AMD EPYC).", "rev-vdW-DF2 and RPBE single points (151 atoms): 44 s on 8 vCPUs (AMD EPYC).", "HSE06 single point (151 atoms): 22 s on one H200.", "ωB97M-V single point (151 atoms): 21 s on one H200."]}